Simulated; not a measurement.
{"formula": "Ti3O5(SeO3)", "space_group": "P1", "property": "electric field gradients and quadrupole couplings", "method": {"name": "r²SCAN", "program": "dft", "known_error": "In our tests on 74 crystals, 83 quadrupole couplings of various elements lay typically 10% from the measured ones, and within 25% four times in five, though small ones can be far off."}, "notes": ["The gradients are for atoms at rest. Vzz is the tensor's principal value of largest size. A coupling is the size of eQVzz/h, for the isotope's tabulated quadrupole moment Q (Stone, IAEA, INDC(NDS)-0833, 2021). A site's number counts its element's sites in the structure's order.", "The remaining notes are on the crystal's structure and ground state.", "The gap in r²SCAN is typically 20 to 30% too narrow, by our tests."], "caution": "Some of these results are doubtful; see the notes after them.", "structure": {"cell": {"a": 5.055, "b": 5.346, "c": 6.257, "alpha": 87.01, "beta": 80.25, "gamma": 69.23}, "sites": [["Ti", "1a", 0, 0, 0], ["Ti", "1a", 0.2084, 0.9429, 0.5255], ["Ti", "1a", 0.452, 0.3411, 0.7239], ["Se", "1a", 0.8209, 0.532, 0.2254], ["O", "1a", 0.0969, 0.9115, 0.2733], ["O", "1a", 0.2359, 0.7142, 0.7924], ["O", "1a", 0.2536, 0.195, 0.9214], ["O", "1a", 0.3489, 0.2095, 0.4984], ["O", "1a", 0.5695, 0.6207, 0.4602], ["O", "1a", 0.687, 0.3396, 0.0953], ["O", "1a", 0.7236, 0.8082, 0.0728], ["O", "1a", 0.8413, 0.1276, 0.7046]], "relaxed_in": "r²SCAN", "starting_structure": "a calculated one from the Alexandria database"}, "values": {"sites": {"Ti1": {"Vzz_1e21_V_per_m2": 3.46, "asymmetry": 0.33, "Vzz_axis": "at 52° to its shortest bond (to O)", "isotope": "49Ti", "quadrupole_coupling_size_MHz": 20.7, "highest_NQR_line_MHz": 4.38}, "Ti2": {"Vzz_1e21_V_per_m2": -2.14, "asymmetry": 0.62, "Vzz_axis": "at 32° to its shortest bond (to O)", "isotope": "49Ti", "quadrupole_coupling_size_MHz": 12.8, "highest_NQR_line_MHz": 2.63}, "Ti3": {"Vzz_1e21_V_per_m2": 5.24, "asymmetry": 0.7, "Vzz_axis": "at 73° to its shortest bond (to O)", "isotope": "49Ti", "quadrupole_coupling_size_MHz": 31.3, "highest_NQR_line_MHz": 6.36}, "Se": {"Vzz_1e21_V_per_m2": -35.4, "asymmetry": 0.16}, "O1": {"Vzz_1e21_V_per_m2": -1.93, "asymmetry": 0.92, "isotope": "17O", "quadrupole_coupling_size_MHz": 1.19, "highest_NQR_line_MHz": 0.319}, "O2": {"Vzz_1e21_V_per_m2": -3.89, "asymmetry": 0.52, "isotope": "17O", "quadrupole_coupling_size_MHz": 2.41, "highest_NQR_line_MHz": 0.69}, "O3": {"Vzz_1e21_V_per_m2": 1.38, "asymmetry": 0.99, "isotope": "17O", "quadrupole_coupling_size_MHz": 0.857, "highest_NQR_line_MHz": 0.227}, "O4": {"Vzz_1e21_V_per_m2": -2.18, "asymmetry": 0.88, "isotope": "17O", "quadrupole_coupling_size_MHz": 1.35, "highest_NQR_line_MHz": 0.363}, "O5": {"Vzz_1e21_V_per_m2": 12.8, "asymmetry": 0.31, "isotope": "17O", "quadrupole_coupling_size_MHz": 7.95, "highest_NQR_line_MHz": 2.34}, "O6": {"Vzz_1e21_V_per_m2": 13.6, "asymmetry": 0.33, "isotope": "17O", "quadrupole_coupling_size_MHz": 8.42, "highest_NQR_line_MHz": 2.48}, "O7": {"Vzz_1e21_V_per_m2": 14.0, "asymmetry": 0.17, "isotope": "17O", "quadrupole_coupling_size_MHz": 8.64, "highest_NQR_line_MHz": 2.58}, "O8": {"Vzz_1e21_V_per_m2": -3.22, "asymmetry": 0.71, "isotope": "17O", "quadrupole_coupling_size_MHz": 1.99, "highest_NQR_line_MHz": 0.554}}}, "ground_state": {"method": "r²SCAN", "program": "dft", "energy_above_hull_meV_per_atom": 102, "magnetic_order": "none"}, "notes_on_the_results": {"notes": ["Where the asymmetry is near 1, Vzz's sign and axis say little."]}, "run_times": {"this_property": ["r²SCAN single point with electric field gradients (12 atoms, 252 k-points): 15 s on 16 vCPUs (AMD EPYC)."]}}